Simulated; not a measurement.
{"formula": "Pd12CuAu6", "space_group": "R-3", "property": "relaxed structure and formation energy", "method": {"name": "r²SCAN", "program": "dft", "known_error": "On alloys and other crystals with few anions or none in our tests, it missed measured formation enthalpies by 0.05 eV per atom and volumes by 1.5% on average. Its competing phases and elements may have used any of our builds. Put on one zero, their energies agreed within 0.13 meV per atom in nine of ten, but about one magnetic run in fifty ended in another state."}, "notes": ["A learned potential took the relaxation's first steps, and DFT finished it. No distortion of lower symmetry was looked for, except any that an order of spins or orbitals brings, so the crystal may be unstable against one.", "The values with spin–orbit coupling rest on a further run, with no atom moved and the spins started along c. All the others leave it out.", "The hull is built from a list of measured and predicted phases of these elements, in the same method. Most of those were relaxed by a learned potential and then loosely by DFT, which in a few left the potential's cell as it was.", "In our tests the cohesive energies of 22 transition metals missed by 0.4 eV per atom on average, and a compound carries its elements' errors in proportion.", "The states at the Fermi level are averaged over about 0.1 eV.", "A label such as Pd1 counts that element's sites, in the structure's order.", "The formation energy is relative to fcc Pd (ferromagnetic in r²SCAN, unlike the real metal; the moments lower that metal by about 10 meV per Pd atom), fcc Cu and fcc Au.", "Our list of phases has no other structure of this formula, so none was compared."], "caution": "Some of these results are doubtful; see the notes after them.", "structure": {"cell": {"a": 12.242, "c": 6.843}, "sites": [["Pd", "18f", 0.0173, 0.1371, 0.6717], ["Pd", "18f", 0.0754, 0.5626, 0.6644], ["Cu", "3a", 0, 0, 0], ["Au", "18f", 0.034, 0.2796, 0.3373]], "relaxed_in": "r²SCAN", "before_relaxation": {"source": "a calculated one from the Alexandria database", "space_group": "R-3", "cell": {"a": 12.39, "c": 6.916}, "sites": [["Pd", "18f", 0.0172, 0.1372, 0.6715], ["Pd", "18f", 0.0753, 0.5626, 0.664], ["Cu", "3a", 0, 0, 0], ["Au", "18f", 0.034, 0.2795, 0.3376]]}}, "values": {"formation_energy_eV_per_atom": -0.068, "energy_above_hull_meV_per_atom": 15, "cohesive_energy_eV_per_atom": 3.94, "band_gap_eV": 0.0, "states_at_fermi_level_per_eV_per_atom": 0.79, "unenhanced_sommerfeld_coefficient_mJ_per_K2_per_mol_of_atoms": 1.85, "density_g_per_cm3": 14.15, "volume_Å3_per_atom": 15.58, "magnetic_order": "ferromagnetic", "kind_of_order_is_decided_in_this_method": false, "net_moment_μB_per_formula_unit": 2.21, "formation_energy_with_spin_orbit_eV_per_atom": -0.076, "band_gap_with_spin_orbit_eV": 0.0, "states_at_fermi_level_with_spin_orbit_per_eV_per_atom": 0.91, "dimensions_of_bonding": 3, "is_polar": false, "nearest_neighbours_Å": {"Pd–Pd": 2.74, "Pd–Cu": 2.75, "Pd–Au": 2.8}, "neighbours": {"Pd1": "7 Pd at 2.74 to 2.90 Å, 1 Cu at 2.75 Å and 4 Au at 2.80 to 2.86 Å [cuboctahedron]", "Pd2": "6 Pd at 2.74 to 2.90 Å, 1 Cu at 2.75 Å and 5 Au at 2.81 to 2.85 Å [cuboctahedron]", "Cu": "12 Pd at 2.75 Å [cuboctahedron]", "Au": "9 Pd at 2.80 to 2.86 Å and 3 Au (2 at 2.80 and 1 at 2.83 Å) [cuboctahedron]"}, "shortest_distances_of_other_pairs_Å": {"Cu–Au": 3.97}, "lowest_mixture_of_other_formulas": [{"formula": "Pd3Au", "space_group": "Pm-3m", "share_of_atoms": 0.526, "formation_energy_eV_per_atom": -0.055, "structure_is_from": "the Materials Project"}, {"formula": "PdAu", "space_group": "I4_1/amd", "share_of_atoms": 0.368, "formation_energy_eV_per_atom": -0.111, "structure_is_from": "our own calculations"}, {"formula": "PdCu", "space_group": "Pm-3m", "share_of_atoms": 0.105, "formation_energy_eV_per_atom": -0.124, "structure_is_from": "the Materials Project"}], "energy_above_that_mixture_meV_per_atom": 15}, "notes_on_the_results": {"notes": ["The magnetic order is undecided, since the lowest states are too close to rank with confidence. DFT often gives a metal weak moments that the real one lacks, so this one's may not be real."]}, "run_times": {"relaxation_and_ground_state": ["The learned potential PET-MAD, first guess at the structure, which DFT may not use (19 atoms): 12 s on 4 vCPUs (Intel Xeon).", "r²SCAN single point, 2 runs (19 atoms): 26 s (5×5×5 k-mesh, light settings) and 36 s (32 k-points, spin-polarised) on 4 vCPUs (Intel Xeon).", "r²SCAN single point, 9 runs: from 21 s to 59 s (both of those: 19 atoms, 5×5×5 k-mesh, spin-polarised, light settings) on 16 vCPUs, summing to 5.5 min.", "r²SCAN relaxation (19 atoms, 135 k-points, spin-polarised, 5 steps): 44 s on 16 vCPUs (Intel Xeon).", "r²SCAN single point with band energies (19 atoms, 320 k-points, bands at 154 k-points, spin-polarised): 1.8 min on 16 vCPUs (Intel Xeon).", "r²SCAN single point with density of states (19 atoms, 80 k-points, 640-point k-mesh for the density of states, spin-polarised): 44 s on 16 vCPUs (Intel Xeon).", "r²SCAN+SOC single point with density of states (19 atoms, 80 k-points, 640-point k-mesh for the density of states): 2.8 min on 16 vCPUs (Intel Xeon).", "Together these used 3.1 vCPU-hours."]}}